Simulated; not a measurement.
{"formula": "TbP5O14", "space_group": "P2_1/c", "property": "relaxed structure and formation energy", "method": {"name": "r²SCAN", "program": "our DFT code", "known_error": "On compounds of trivalent lanthanides with 4f in the core in our tests, it missed measured volumes by 1.5% and five formation enthalpies by 0.1 eV per atom on average. Its competing phases and elements may have used any of our builds. Put on one zero, their energies agreed within 0.13 meV per atom in nine of ten, but about one magnetic run in fifty ended in another state."}, "notes": ["A learned potential took the relaxation's first steps, and DFT finished it. No distortion of lower symmetry was looked for, except any that an order of spins or orbitals brings, so the crystal may be unstable against one.", "The hull is built from a list of measured and predicted phases of these elements, in the same method. Most of those were relaxed by a learned potential and then loosely by DFT, which in a few left the potential's cell as it was.", "A label such as P1 counts that element's sites, in the structure's order.", "Tb is calculated as trivalent, with its 4f electrons held in the core, so their moment and levels are left out. Its PAW file is pslibrary's, regenerated with an added f projector that was set by agreement with VASP.", "Holding 4f in the core leaves false steps in formation energy from one lanthanide to the next. In our tests against measurement, and relative to La₂O₃, the sesquioxides in plain r²SCAN are bound too weakly by 0.4 eV for each Pr, 0.25 for Nd and 0.1 for Sm, and too strongly by up to 0.1 for Tb to Er and 0.2 for Tm. Gd's and Lu's, with 4f in the valence, are 0.15 and 0.2 too weak on that scale. The steps are smaller in alloys. The energy above the hull mostly cancels these steps. A frozen 4f shell overstates the lanthanides' contraction. In our r²SCAN tests against measured cells, insulators' volumes were typically 2% too large with Pr or Nd and 1 to 2% too small with Dy to Tm, against 0.5% too large with Y, La or Lu. Tb's filled 4f level can really lie above the anions' bands, and narrow the gap greatly. Tb₂O₃'s measured optical gap is 3.8 eV (quoted by Gillen et al., arXiv:1208.0503), while in our test HSE06 gave 5.1 with Tb's 4f shell frozen.", "The gap in r²SCAN is usually too narrow, unless a real 4f level lies inside it."], "values": {"formation_energy_eV_per_atom": -2.541, "energy_above_hull_meV_per_atom": 0, "band_gap_eV": 6.32, "gap_is_direct": true, "least_direct_gap_eV": 6.32, "density_g_per_cm3": 3.58, "volume_Å3_per_atom": 12.49, "magnetic_order_without_4f_moments": "none", "dimensions_of_bonding": 3, "is_polar": false, "nearest_neighbours_Å": {"P–O": 1.46, "Tb–O": 2.32}, "neighbours": {"Tb": "8 O at 2.32 to 2.45 Å [TbO₈ square antiprism]", "P1, P2, P3, P4 and P5": "4 O at 1.46 to 1.62 Å", "O1, O2, O3, O6, O7, O8, O13 and O14": "1 P at 1.46 to 1.48 Å and 1 Tb at 2.32 to 2.45 Å", "O4, O5, O9, O10, O11 and O12": "2 P at 1.56 to 1.62 Å (130 to 140° apart)"}, "lowest_mixture_of_other_formulas": [{"formula": "TbP3O9", "space_group": "C222_1", "share_of_atoms": 0.65, "formation_energy_eV_per_atom": -2.731, "structure_is_by_analogy": true}, {"formula": "P2O5", "space_group": "Pnma", "share_of_atoms": 0.35, "formation_energy_eV_per_atom": -2.118, "structure_is_from": "the Materials Project"}], "energy_above_that_mixture_meV_per_atom": -25}, "structure": {"cell": {"a": 8.728, "b": 8.876, "c": 12.895, "beta": 90.62}, "sites": [["Tb", "4e", 0.2224, 0.1906, 0.0015], ["P", "4e", 0.0098, 0.5068, 0.7008], ["P", "4e", 0.1835, 0.7438, 0.5001], ["P", "4e", 0.2522, 0.5461, 0.1657], ["P", "4e", 0.2747, 0.5514, 0.8355], ["P", "4e", 0.492, 0.0034, 0.8295], ["O", "4e", 0.0293, 0.687, 0.9938], ["O", "4e", 0.0859, 0.1192, 0.8539], ["O", "4e", 0.0892, 0.1174, 0.1476], ["O", "4e", 0.087, 0.5695, 0.2079], ["O", "4e", 0.1316, 0.6015, 0.7691], ["O", "4e", 0.2084, 0.5795, 0.4992], ["O", "4e", 0.2656, 0.0975, 0.3838], ["O", "4e", 0.2782, 0.0947, 0.609], ["O", "4e", 0.2756, 0.6934, 0.1011], ["O", "4e", 0.2941, 0.6864, 0.9122], ["O", "4e", 0.3605, 0.5791, 0.26], ["O", "4e", 0.4139, 0.5824, 0.7635], ["O", "4e", 0.4156, 0.1163, 0.1211], ["O", "4e", 0.4211, 0.1255, 0.8902]], "relaxed_in": "r²SCAN", "before_relaxation": {"source": "a calculated one from the Materials Project", "space_group": "P2_1/c", "cell": {"a": 8.713, "b": 8.853, "c": 12.873, "beta": 90.5}, "sites": [["Tb", "4e", 0.2226, 0.1912, 0.0012], ["P", "4e", 0.0078, 0.5054, 0.7005], ["P", "4e", 0.1839, 0.7436, 0.5001], ["P", "4e", 0.2546, 0.547, 0.1656], ["P", "4e", 0.2726, 0.5514, 0.8353], ["P", "4e", 0.4935, 0.003, 0.8299], ["O", "4e", 0.03, 0.6866, 0.995], ["O", "4e", 0.0866, 0.1187, 0.8541], ["O", "4e", 0.0891, 0.1176, 0.1473], ["O", "4e", 0.0914, 0.5729, 0.2104], ["O", "4e", 0.1272, 0.5988, 0.771], ["O", "4e", 0.2083, 0.5793, 0.4995], ["O", "4e", 0.2667, 0.097, 0.3846], ["O", "4e", 0.2774, 0.0947, 0.6096], ["O", "4e", 0.2776, 0.693, 0.0999], ["O", "4e", 0.2925, 0.6875, 0.9108], ["O", "4e", 0.3658, 0.5794, 0.258], ["O", "4e", 0.4087, 0.5821, 0.7609], ["O", "4e", 0.4162, 0.1169, 0.1193], ["O", "4e", 0.4205, 0.125, 0.8894]]}}, "notes_on_the_results": {"notes": ["Through its 8 O, Tb shares corners with 8 P. Through their 4 O, P1, P2 and P5 each share corners with 2 Tb and 2 P (P–O–P 130 to 140°). Through their 4 O, P3 and P4 each share corners with 1 Tb and 3 P (P–O–P 130 to 140°).", "The formation energy is relative to hcp Tb (taken without spin, though weak 5d moments would lower that metal by about 20 meV per atom in r²SCAN with 4f frozen), black P (measured enthalpies usually start from red P or else from white P, which lies higher) and O₂ molecules.", "Another structure of this formula, one built by analogy with a form of CeP₅O₁₄, in space group P1, lies 9 meV per atom above the crystal.", "The relaxed crystal is itself among the listed phases, one from the Materials Project, and the Materials Project or the COD lists a sample in its space group.", "No moments survive from a start with parallel spins.", "The band gap is direct, at Γ."]}, "run_times": {"relaxation_and_ground_state": ["The learned potential PET-OMat, first guess at the structure, which DFT may not use (80 atoms): 23 s on 4 vCPUs (AMD EPYC).", "Our DFT code, r²SCAN single point (80 atoms, 12 k-points, spin-polarised): 23 s on 16 vCPUs (Intel Xeon).", "Our DFT code, r²SCAN single point (80 atoms, 36 k-points): 4 s on one H100 GPU.", "Our DFT code, r²SCAN relaxation (80 atoms, 12 k-points, 9 steps): 6 s on one H100 GPU.", "Our DFT code, r²SCAN single point with band energies, 2 runs (80 atoms, 12 k-points): 15 s (bands at 5 k-points) and 61 s (bands at 49 k-points) on 16 vCPUs.", "Together these used 28 vCPU-minutes and 10 s of an H100."]}}